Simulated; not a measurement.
{"formula": "La3Co2Si2N3", "space_group": "I4/mmm", "property": "relaxed structure and formation energy", "method": {"name": "r²SCAN", "program": "dft", "known_error": "On compounds other than oxides and halides in our tests, it missed measured formation enthalpies by 0.06 eV per atom and volumes by 1.6% on average. Its competing phases and elements may have used any of our builds. Put on one zero, their energies agreed within 0.13 meV per atom in nine of ten, but about one magnetic run in fifty ended in another state."}, "notes": ["A learned potential took the relaxation's first steps, and DFT finished it. No distortion of lower symmetry was looked for, except any that an order of spins or orbitals brings, so the crystal may be unstable against one.", "The hull is built from a list of measured and predicted phases of these elements, in the same method. Most of those were relaxed by a learned potential and then loosely by DFT, which in a few left the potential's cell as it was.", "In our tests the cohesive energies of 22 transition metals missed by 0.4 eV per atom on average, and a compound carries its elements' errors in proportion.", "The states at the Fermi level are averaged over about 0.1 eV.", "A label such as La1 counts that element's sites, in the structure's order.", "Our list of phases has no other structure of this formula, so none was compared."], "structure": {"cell": {"a": 3.81, "c": 21.779}, "sites": [["La", "2a", 0, 0, 0], ["La", "4e", 0, 0, 0.3787], ["Co", "4d", 0, 0.5, 0.25], ["Si", "4e", 0, 0, 0.1959], ["N", "2b", 0, 0, 0.5], ["N", "4e", 0, 0, 0.1145]], "relaxed_in": "r²SCAN", "before_relaxation": {"source": "a calculated one, made by putting other elements into a structure from the Materials Project or the Crystallography Open Database and relaxing it with the learned potential PET-OMat", "space_group": "I4/mmm", "cell": {"a": 3.817, "c": 21.883}, "sites": [["La", "2a", 0, 0, 0], ["La", "4e", 0, 0, 0.3794], ["Co", "4d", 0, 0.5, 0.25], ["Si", "4e", 0, 0, 0.1951], ["N", "2b", 0, 0, 0.5], ["N", "4e", 0, 0, 0.1138]]}}, "values": {"formation_energy_eV_per_atom": -1.207, "energy_above_hull_meV_per_atom": 0, "cohesive_energy_eV_per_atom": 5.7, "band_gap_eV": 0.0, "states_at_fermi_level_per_eV_per_atom": 0.35, "unenhanced_sommerfeld_coefficient_mJ_per_K2_per_mol_of_atoms": 0.82, "density_g_per_cm3": 6.65, "volume_Å3_per_atom": 15.81, "magnetic_order": "none", "dimensions_of_bonding": 3, "is_polar": false, "nearest_neighbours_Å": {"Si–N": 1.77, "Co–Si": 2.24, "La–N": 2.49}, "neighbours": {"La1": "6 N (2 at 2.49 and 4 at 2.69 Å) and 12 La (8 at 3.77 and 4 at 3.81 Å) [LaN₆ octahedron]", "La2": "5 N (1 at 2.64 and 4 at 2.70 Å), 4 Si at 3.15 Å, 4 Co at 3.39 Å and 8 La (4 at 3.77 and 4 at 3.81 Å)", "Co": "4 Si at 2.24 Å, 4 Co at 2.69 Å and 4 La at 3.39 Å", "Si": "1 N at 1.77 Å, 4 Co at 2.24 Å and 4 La at 3.15 Å", "N1": "6 La (2 at 2.64 and 4 at 2.69 Å) [NLa₆ octahedron]", "N2": "1 Si at 1.77 Å and 5 La (1 at 2.49 and 4 at 2.70 Å) [NSiLa₅ octahedron, angles 87 to 93°]"}, "shortest_distances_of_other_pairs_Å": {"Si–Si": 3.58}, "lowest_mixture_of_other_formulas": [{"formula": "LaCoSiN", "space_group": "P4/nmm", "share_of_atoms": 0.8, "formation_energy_eV_per_atom": -1.123, "structure_is_from": "Alexandria"}, {"formula": "LaN", "space_group": "I4mm", "share_of_atoms": 0.2, "formation_energy_eV_per_atom": -1.531, "structure_is_from": "our own calculations"}], "energy_above_that_mixture_meV_per_atom": -2}, "notes_on_the_results": {"notes": ["Through its 6 N, La1 shares edges with 12 La, and corners with 4 La (La–N–La 180°). Through its 5 N, La2 shares edges with 8 La, and corners with 5 La (La–N–La 174 to 180°). That count leaves out Co and Si.", "The formation energy is relative to double hcp La, ferromagnetic fcc Co (lower in r²SCAN than its usual form), diamond Si and N₂ molecules.", "The LaN in the mixture lies 12 meV per atom below a measured form, which is in space group Fm-3m (COD 1537959).", "No lower state came from starting with parallel or opposed spins."]}, "run_times": {"relaxation_and_ground_state": ["r²SCAN single point, 11 runs: from 8 s (10 atoms, 243 k-points, light settings) to 29 s (10 atoms, 243 k-points, spin-polarised, light settings) on 4 vCPUs (AMD EPYC), summing to 3.3 min.", "r²SCAN single point, 5 runs (20 atoms, 100 k-points, spin-polarised, light settings): 9 to 13 s each on 16 vCPUs (AMD EPYC), summing to 57 s.", "r²SCAN relaxation (10 atoms, 256 k-points, 6 steps): 21 s on 4 vCPUs (AMD EPYC).", "r²SCAN relaxation, 2 runs (20 atoms, 120 k-points, spin-polarised, 7 steps): 39 to 47 s each on 16 vCPUs (AMD EPYC).", "r²SCAN single point (10 atoms, 200 k-points, spin-polarised, light settings): 35 s on 4 vCPUs (AMD EPYC).", "r²SCAN single point with band energies (10 atoms, 288 k-points, bands at 152 k-points): 11 s on 16 vCPUs (AMD EPYC).", "Together these used 58 vCPU-minutes."]}}